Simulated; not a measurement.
{"formula": "Y5SiTe4", "space_group": "I4/m", "property": "plasma frequency and Fermi velocity", "method": {"name": "r²SCAN+rVV10", "program": "The DFT code and BoltzTraP2 26.3.1", "known_error": "In our tests on 28 metals, its plasma frequencies missed the measured ones by 13% in the median and were mostly too high, most of all in the magnets Fe and FeSn, at 1.7 and 2.6 times the measured."}, "notes": ["BoltzTraP2 interpolated the bands from 791 irreducible k-points. The sums over the Fermi surface are at 300 K, without spin–orbit coupling. The plasma frequency is Drude's, unscreened. All electrons are taken to have one mean free path λ, which isn't calculated. Correlations that make electrons heavier are left out."], "values": {"plasma_frequency_eV": 3.8, "rms_fermi_velocity_1e5_m_per_s": 5.6, "resistivity_times_mean_free_path_1e-16_ohm_m2": 20.2, "lowest_plasma_frequency_eV": 3.47, "highest_plasma_frequency_eV": 4.38, "resistivity_times_mean_free_path_along_best_axis_1e-16_ohm_m2": 17.2, "resistivity_times_mean_free_path_along_worst_axis_1e-16_ohm_m2": 22.2}, "structure": {"cell": {"a": 9.648, "c": 6.073}, "sites": [["Y", "2a", 0, 0, 0], ["Y", "8h", 0.2269, 0.4048, 0], ["Si", "2b", 0, 0, 0.5], ["Te", "8h", 0.0921, 0.6941, 0]], "relaxed_in": "r²SCAN+rVV10", "starting_structure": "a calculated one from the Alexandria database"}, "ground_state": {"method": "r²SCAN+rVV10", "program": "dft", "energy_above_hull_meV_per_atom": 17, "magnetic_order": "none"}, "notes_on_the_results": {"notes": ["The plasma frequency is 3.47 eV in the ab plane and 4.38 along c, with a root mean square of 3.80. On their own k-mesh, these sums have 0.50 states per eV and atom at the Fermi level.", "The resistivity times λ is 22.2 × 10⁻¹⁶ Ω m² in the ab plane and 17.2 along c, with a harmonic mean of 20.2."]}, "run_times": {"this_property": ["r²SCAN+rVV10 single point with band energies, 7 runs (10 atoms, 160 k-points): from 7 s (bands at 112 k-points) to 29 s (bands at 791 k-points) on 16 vCPUs (AMD EPYC), summing to 1.9 min.", "BoltzTraP2, band interpolation and Boltzmann transport, 4 runs (10 atoms, 5 bands): from 4 s (42 irreducible k-points) to 5 s (791 irreducible k-points) on 4 vCPUs (Intel Xeon), summing to 18 s.", "Together these used 32 vCPU-minutes."]}}